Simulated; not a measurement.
{"formula": "Na2OsCdH6", "space_group": "P-3m1", "property": "relaxed structure and formation energy", "method": {"name": "r²SCAN", "program": "dft", "known_error": "On compounds other than oxides and halides in our tests, it missed measured formation enthalpies by 0.06 eV per atom and volumes by 1.6% on average. Its competing phases and elements may have used any of our builds. Put on one zero, their energies agreed within 0.13 meV per atom in nine of ten, but about one magnetic run in fifty ended in another state."}, "notes": ["A learned potential took the relaxation's first steps, and DFT finished it. No distortion of lower symmetry was looked for, except any that an order of spins or orbitals brings, so the crystal may be unstable against one.", "The values with spin–orbit coupling rest on a further run, with no atom moved. All the others leave it out.", "The hull is built from a list of measured and predicted phases of these elements, in the same method. Most of those were relaxed by a learned potential and then loosely by DFT, which in a few left the potential's cell as it was.", "In our tests the cohesive energies of 22 transition metals missed by 0.4 eV per atom on average, and a compound carries its elements' errors in proportion.", "The formation energy leaves out zero-point energy, which matters with so much hydrogen.", "The formation energy is relative to bcc Na, hcp Os, hcp Cd and H₂ molecules.", "Our list of phases has no other structure of this formula, so none was compared.", "The gap in r²SCAN is typically 20 to 30% too narrow, by our tests."], "values": {"formation_energy_eV_per_atom": -0.225, "energy_above_hull_meV_per_atom": 33, "cohesive_energy_eV_per_atom": 2.76, "band_gap_eV": 2.32, "gap_is_direct": false, "least_direct_gap_eV": 2.61, "density_g_per_cm3": 4.51, "volume_Å3_per_atom": 13.06, "magnetic_order": "none", "formation_energy_with_spin_orbit_eV_per_atom": -0.22, "band_gap_with_spin_orbit_eV": 2.29, "least_direct_gap_with_spin_orbit_eV": 2.53, "dimensions_of_bonding": 3, "is_polar": false, "nearest_neighbours_Å": {"Os–H": 1.71, "Cd–H": 2.24, "Na–H": 2.3}, "neighbours": {"Na": "9 H (3 at 2.30 and 6 at 2.69 Å)", "Os": "6 H at 1.71 Å and 2 Cd at 2.63 Å (Cd–Os–Cd 180°) [OsH₆ octahedron, angles 86 to 94°]", "Cd": "6 H at 2.24 Å and 2 Os at 2.63 Å (Os–Cd–Os 180°)", "H": "1 Os at 1.71 Å, 1 Cd at 2.24 Å and 3 Na (1 at 2.30 and 2 at 2.69 Å)"}, "shortest_distances_of_other_pairs_Å": {"Na–Os": 3.17, "Na–Na": 3.38, "Na–Cd": 3.65}, "lowest_mixture_of_other_formulas": [{"formula": "Na3OsH7", "space_group": "P4_2/mnm", "share_of_atoms": 0.733, "formation_energy_eV_per_atom": -0.351, "structure_is_from": "the Materials Project"}, {"formula": "H2", "share_of_atoms": 0.133}, {"formula": "Cd", "share_of_atoms": 0.1}, {"formula": "Os", "share_of_atoms": 0.033}], "energy_above_that_mixture_meV_per_atom": 33}, "structure": {"cell": {"a": 5.357, "c": 5.255}, "sites": [["Na", "2d", "1/3", "2/3", 0.1306], ["Os", "1a", 0, 0, 0], ["Cd", "1b", 0, 0, 0.5], ["H", "6i", 0.156, 0.844, 0.8259]], "relaxed_in": "r²SCAN", "before_relaxation": {"source": "a calculated one from the Alexandria database", "space_group": "P-3m1", "cell": {"a": 5.34, "c": 5.286}, "sites": [["Na", "2d", "1/3", "2/3", 0.1377], ["Os", "1a", 0, 0, 0], ["Cd", "1b", 0, 0, 0.5], ["H", "6i", 0.1583, 0.8417, 0.8287]]}}, "notes_on_the_results": {"notes": ["Through its 9 H, Na shares faces with 3 Na and 3 Os, edges with 3 Cd, and corners with 6 Na and 3 Cd. Through its 6 H, Os shares faces with 6 Na and 2 Cd. Through its 6 H, Cd shares faces with 2 Os, edges with 6 Na, and corners with 6 Na.", "No moments survive from a start with parallel spins.", "The band gap is indirect, from M to L. The least direct gap lies at L."]}, "run_times": {"relaxation_and_ground_state": ["The learned potential PET-MAD, first guess at the structure, which DFT may not use (10 atoms): 17 s on 4 vCPUs (AMD EPYC).", "r²SCAN single point, 3 runs (10 atoms): from 4 s (4×4×4 k-mesh) to 20 s (336 k-points) on 4 vCPUs (Intel Xeon), summing to 33 s.", "r²SCAN relaxation (10 atoms, 5×5×5 k-mesh, 6 steps): 10 s on 4 vCPUs (Intel Xeon).", "r²SCAN single point with band energies, 3 runs (10 atoms, 5×5×5 k-mesh): from 6 s (bands at 40 k-points) to 9 s (bands at 75 k-points) on 4 vCPUs (Intel Xeon), summing to 22 s.", "r²SCAN+SOC single point with band energies (10 atoms, 4×4×4 k-mesh, bands at 10 k-points): 8 s on 4 vCPUs (Intel Xeon).", "Together these used 6.0 vCPU-minutes."]}}